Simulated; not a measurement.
{"property": "capture of carriers at a defect's level", "host": "wurtzite GaN", "formula": "GaN", "space_group": "P6_3mc", "defect": "Be on a site of Ga next to Li on a site of Ga", "symbol": "Be_Ga–Li_Ga", "level": "(+1/0)", "series": ["Capture at the levels of Be_Ga–Li_Ga in wurtzite GaN", "Capture at the (+1/0) level of Be_Ga in wurtzite GaN, alone and with a neighbouring defect", "Capture at the (+1/0) level of Li_Ga in wurtzite GaN, alone and with a neighbouring defect"], "method": "Every value is calculated by DFT, and not measured, in our plane-wave PAW DFT code. Each is under its method's name: the screened hybrid HSE06; DD-r²SCAN, which is r²SCAN with a share of 1/ε∞ = 0.184 of unscreened exact exchange; the middle-range hybrid HISS; or plain r²SCAN, whose gap is too narrow. The cell has 156 sites, on r²SCAN's lattice, with one mean-value k-point and smooth cutoffs centred on 480 eV (HSE06 and HISS) and 510 eV (DD-r²SCAN and r²SCAN). Each charge's start came from a search of many sites, shapes and spins in r²SCAN and HSE06, on an earlier build. HSE06 relaxed those starts. To find two states that a downhill path joins, one charge's structure is then given the other charge and relaxed. Each method relaxed both states at those spins, and followed each along the line through the minima, with closed shells kept unpolarised. Lower electronic states were searched for at both minima's structures, and not at the other points. The points take a looser SCF tolerance than the default, which moved a test's energy by under 0.2 meV. Where the carrier leaves its orbital on the defect, the difference of the two curves is extended as a straight line. Levels have Kumagai and Oba's correction (Phys. Rev. B 89, 195205), and count from that method's own band edges. The ions beyond the cell are added, as a second vibration that a point charge displaces, to the relaxation energies, Huang–Rhys factors, light, barriers and cross-sections. Cross-sections follow Alkauskas, Yan and Van de Walle (Phys. Rev. B 90, 075202), on each method's anharmonic curves. All take HSE06's electron–phonon coupling with the bands within 26 meV of the edge, uncorrected for the cell's charge, and a point charge's Sommerfeld factor at HSE06's harmonic mean mass. That analysis is by our own code. There is no spin–orbit coupling, dispersion term, vibrational entropy or narrowing of the gap by vibrations.", "lab_check": {"result": "This kind missed most of the marks that were set before it was compared with measurements. Only its levels passed. The figures are HSE06's, mostly for Si, Ge and GaN, and no gate oxide or silicon nitride was checked.", "levels": "Passed in HSE06 and DD-r²SCAN, and missed in the other two. 55 of 57 were found, and missed by 0.13 eV on average (10% of the gap), and by up to 0.67. DD-r²SCAN's missed by 0.13, HISS's by 0.18 and r²SCAN's by 0.28. Differences within a host missed by 0.14 eV, which is 90% of their mean size, though those over 0.2 eV had the right sign in 93% of pairs. The only three in oxides (Ga₂O₃ and ZnO) were all about 0.4 eV too shallow (34 to 71% of their depth). HSE06's gaps of GaN and AlN are 8% too narrow, and the other hybrids' 5 to 16% too wide. Oxides' gaps may be further off.", "relaxation_energies": "Missed. 20 were too large by 0.17 eV on average (53% of the measured mean), as an offset and not a factor, and the other hybrids' were larger still. In GaN about 0.07 eV of that comes from how the measured ones are defined. Changes within a host were good to 28%, and those over 0.1 eV had the right sign in 96% of pairs. Ten phonon energies were 37% too low, largely as they leave out the ions beyond the cell.", "light": "Missed. All 16 energies were too low, by 0.45 eV on average (17%; DD-r²SCAN's missed by 12% and HISS's by 11%) and by up to 1.3 in ZnO, though changes over 0.2 eV within a host all had the right sign. Ten widths in GaN were within 11% on average, but their order was unreliable.", "cross_sections": "Missed badly. 30 of 44 got a value. The 16 that release under three times their relaxation energy were off by a median factor of 10, and by up to 10⁵. The other 14 were off by a median factor of about 6,000, and by up to 10¹⁰ or more, nearly all too low, as were all 7 at attractive centres.", "barriers": "Missed. The cross-sections' own had a value for only 11, which missed by 0.02 eV on average, or as much as their size. Of the 16 classical barriers on the curves, 8 were under 0.1 eV, and the rest were 0.12 to 2.3 eV. So a high barrier or a small cross-section here doesn't show that the real capture is slow."}, "known_error": "A random sample, of 69 levels of 25 defects, was repeated in HSE06 in a cell about twice as large, at one k-point. In gaps over 2 eV the levels moved by 0.3% of the gap on average, the relaxation energies by 1.5% of their mean and the barriers by 5% of theirs. In narrower gaps those were 1.3%, 7% and 27%, the last mostly in a few cases. Cross-sections typically moved under twofold, but at worst by over 10⁵ (in Ge). By the later, fuller set of those repeats, about one in nine distances between the minima, and one in seven Huang–Rhys factors, moved by 10% or more. Searching 26 crossings in all coordinates changed their barriers by about 20% of their mean, and lowered 5 by over 0.1 eV. In a small cell, VASP's HSE06 repeated 172 sums of the two relaxation energies to 0.3% of their mean in the wider gaps, and to 0.5% in the narrower. In one more it ended in another electronic state, and was 55% higher. A barrier that rests on an extended curve is rough. Searching 61 defects again, with three times the random moves, found a lower state at 7 of their 183 stable charges (4%).", "definitions": "Q is the mass-weighted distance along the straight line from the higher charge's minimum (x = 0) to the lower's (x = 1). A charge's relaxation energy is its energy at the other's structure above its own minimum. Its phonon energy is from the cell's curvature along Q about that minimum, and its Huang–Rhys factor counts the phonons in its relaxation. A barrier on the curves is the least classical energy at which the two states meet, with the carrier at its band's edge. Tunnelling or a crossing off the line can make a real activation energy far lower, and a repulsive centre's field adds to it. Marcus's is (released − λ)²/4λ, for the mean relaxation energy λ, where the two are within twofold. A capture is inverted if it releases more than the final charge's relaxation energy. Light's energies are vertical ones, between the level and that band's edge. They're given where they lie in the gap and both charges keep the carrier on the defect, and don't show that it glows. A width is at half height, for a Gaussian. It takes one vibration along the line for all those in the cell, and so is narrower than they would give wherever soft and stiff ones both take part. A cross-section is for direct capture by many phonons alone, into one final structure, and is the coefficient over √(3kT/m), with the density-of-states mass. It leaves out capture through excited or hydrogen-like states, other vibrations, Auger capture and light, so a real one can be far larger. The carrier is taken to be in its band, though many oxides trap holes by themselves. A host's atom between the sites, with an empty site beside it, has sometimes just swung aside by about 1 Å, with its bonds whole. A small v is a vacancy.", "notes_with_values_in_HSE06_unless_they_name_another_method": ["Some of these results are doubtful; see the notes after them."], "band_gap_eV": {"HSE06": 3.21, "DD-r²SCAN": 3.69, "HISS": 4.06, "r²SCAN": 2.36}, "level_above_valence_band_eV": {"HSE06": 0.2, "DD-r²SCAN": 0.49, "HISS": 0.6, "r²SCAN": 0.09}, "distance_between_the_minima_u½Å": {"HSE06": 1.84, "DD-r²SCAN": 1.88, "HISS": 1.95, "r²SCAN": 1.92}, "longest_move_of_an_atom_Å": {"HSE06": 0.13, "DD-r²SCAN": 0.13, "HISS": 0.13, "r²SCAN": 0.11}, "part_of_each_relaxation_energy_from_ions_beyond_the_cell_eV": 0.14, "states": [{"charge": 1, "net_spin_μB": 2, "structure_in_HSE06": "One N lies between the sites, with 1 N at 1.37 Å, 1 Li at 1.94 Å and 2 Ga at 2.00 to 2.02 Å. One Li lies 0.34 Å from a 4-fold site of Ga, with 4 N at 1.86 to 2.05 Å. One Be lies 0.49 Å from a 4-fold site of Ga, with 3 N at 1.70 Å. Of the host's other atoms, these have drawn apart: N–Ga from 1.95 to 3.25 Å.", "relaxation_is_a_rough_one_from_an_extended_curve_in": "r²SCAN", "relaxation_energy_eV": {"HSE06": 0.45, "DD-r²SCAN": 0.53, "HISS": 0.76, "r²SCAN": 0.71}, "phonon_energy_meV": {"HSE06": 34, "DD-r²SCAN": 35, "HISS": 37, "r²SCAN": 37}, "Huang_Rhys_factor": {"HSE06": 11.0, "DD-r²SCAN": 13.0, "HISS": 18.0, "r²SCAN": 17.0}}, {"charge": 0, "net_spin_μB": 1, "structure_in_HSE06": "One Li lies 0.33 Å from a 4-fold site of Ga, with 4 N at 1.88 to 2.04 Å. A 4-fold site of N is empty, 1.05 Å from the N, 2.10 Å from the Li and 2.43 Å from the Be. Of the host's other atoms, these have drawn apart: N–Ga from 1.95 to 3.25 Å.", "relaxation_energy_eV": {"HSE06": 0.71, "DD-r²SCAN": 0.75, "HISS": 0.83, "r²SCAN": 0.88}, "phonon_energy_meV": {"HSE06": 39, "DD-r²SCAN": 39, "HISS": 40, "r²SCAN": 42}, "Huang_Rhys_factor": {"HSE06": 16.0, "DD-r²SCAN": 17.0, "HISS": 19.0, "r²SCAN": 19.0}}], "electron_capture": {"reaction": "Be_Ga–Li_Ga(+1) + e⁻ → Be_Ga–Li_Ga(0)", "centre": "attractive", "energy_released_eV": {"HSE06": 3.02, "DD-r²SCAN": 3.2, "HISS": 3.46, "r²SCAN": 2.27}, "barrier_rests_on_an_extended_curve_in": "HSE06, DD-r²SCAN and HISS", "Marcus's_barrier_eV": {"HSE06": "over 2.5", "DD-r²SCAN": "over 2.5", "HISS": 2.23, "r²SCAN": 0.69}, "emitted_light_eV": {"HSE06": 2.3, "DD-r²SCAN": 2.45, "HISS": 2.63, "r²SCAN": 1.39}, "its_width_at_0_K_eV": {"HSE06": 0.44, "DD-r²SCAN": 0.45, "HISS": 0.47, "r²SCAN": 0.49}, "doubts_on_the_cross_section": "In HSE06 the capture releases over three times its relaxation energy, where one vibration gives far too little, and other routes usually take over. The coupling along the line is very weak, as it is where symmetry forbids it, so other vibrations, or a band just past the edge, may carry the capture. An attractive centre often captures much faster through its hydrogen-like states.", "direct_multiphonon_cross_section_at_300_K_cm²": {"HSE06": "under 1e-24", "DD-r²SCAN": "under 1e-24", "HISS": "under 1e-24", "r²SCAN": 2.7e-23}, "in_HSE06": {"coupling_eV_per_u½Å": 0.0008, "coupling_taken_at": "Be_Ga–Li_Ga(+1)", "Sommerfeld_factor_at_300_K": 7.4}}, "hole_capture": {"reaction": "Be_Ga–Li_Ga(0) + h⁺ → Be_Ga–Li_Ga(+1)", "centre": "neutral", "energy_released_eV": {"HSE06": 0.2, "DD-r²SCAN": 0.49, "HISS": 0.6, "r²SCAN": 0.09}, "barrier_rests_on_an_extended_curve_in": "DD-r²SCAN and r²SCAN", "barrier_on_the_curves_eV": {"HSE06": 0.07, "DD-r²SCAN": 0.01, "HISS": 0.01}, "Marcus's_barrier_eV": {"HSE06": 0.06, "DD-r²SCAN": 0.01, "HISS": 0.01, "r²SCAN": 0.15}, "absorbed_light_that_frees_the_carrier_eV": {"HSE06": 0.91, "DD-r²SCAN": 1.24, "HISS": 1.43, "r²SCAN": 0.97}, "direct_multiphonon_cross_section_at_300_K_cm²": {"HSE06": 1.5e-15, "DD-r²SCAN": 1.7e-14, "HISS": 1.7e-14, "r²SCAN": 7.1e-17}, "its_range_among_the_hybrids_in_decades": 1.1, "in_HSE06": {"coupling_eV_per_u½Å": 0.046, "coupling_taken_at": "Be_Ga–Li_Ga(+1)", "Sommerfeld_factor_at_300_K": 1.0, "coefficient_at_300_K_cm³_per_s": 1.5e-08, "cross_section_cm²": {"150 K": 9.8e-16, "450 K": 1.9e-15}, "its_activation_energy_near_300_K_eV": 0.02}}, "agreement_between_methods": {"the_level_lies": {"in the gap's lower half": "HSE06, DD-r²SCAN, HISS and r²SCAN"}, "the_lower_barrier_on_the_curves_is": {"the hole's": "HSE06, DD-r²SCAN, HISS and r²SCAN"}, "the_electron's_capture_is": {"inverted": "HSE06, DD-r²SCAN, HISS and r²SCAN"}, "the_hole's_capture_is": {"not inverted": "HSE06, DD-r²SCAN, HISS and r²SCAN"}, "range_of_λ_among_the_hybrids_as_percent_of_its_mean": 32}, "atoms_in_HSE06": {"orbital_that_takes_the_carrier": "By Löwdin's projections at x = 0.5 and one k-point, which can make like atoms differ, it has 64% on N7 (mostly p), 7% on N10 (mostly p) and 6% on N11 (mostly p), and 7% on the half of the atoms that is furthest from the defect.", "bonds_and_near_distances_that_change_most_Å_from_+1_to_0": ["N7–Li1 2.045 → 1.883", "Ga5–N7 1.969 → 1.891", "N7–Ga3 1.970 → 1.895", "N7–Ga4 1.951 → 1.879", "N8–Ga5 1.918 → 1.957", "N9–Ga4 1.945 → 1.983"], "columns": "atom | place at x = 0, in Å from the defect's middle | move to x = 1, in Å | moments at x = 0 and 1, in μB | Bader charges likewise", "nearest_atoms": ["Li1 | -1.37 0.67 0.49 | -0.04 0.02 -0.02 | 0.06 0.03 | 0.87 0.86", "N1 | -0.83 -0.83 -0.61 | -0.01 -0.02 0.00 | 0.40 0.40 | -0.92 -0.91", "N2 | -2.20 -0.82 -0.60 | 0.00 -0.03 0.00 | 0.38 0.37 | -0.94 -0.93", "N3 | 3.19 -0.40 -0.27 | 0.00 0.00 0.00 | 0.00 0.00 | -1.86 -1.86", "N4 | 1.73 0.44 2.12 | 0.00 0.00 0.00 | 0.00 0.00 | -1.86 -1.86", "N5 | 1.73 2.14 -0.28 | 0.00 0.01 0.00 | 0.00 0.00 | -1.85 -1.86", "N6 | -1.47 0.47 2.33 | 0.00 -0.02 0.01 | 0.01 0.01 | -1.76 -1.75", "Ga1 | 0.01 -0.50 -2.40 | -0.01 0.01 0.01 | 0.02 0.02 | 1.68 1.68", "Ga2 | 0.00 -2.43 0.30 | -0.01 -0.01 0.00 | 0.02 0.02 | 1.67 1.67", "N7 | -1.46 2.49 -0.44 | 0.00 -0.12 0.05 | 0.70 0.00 | -1.30 -1.75", "N8 | -1.49 0.49 -3.07 | 0.00 0.01 0.00 | 0.01 0.00 | -1.68 -1.69", "Ga3 | 0.21 3.17 0.34 | -0.09 -0.03 -0.05 | 0.02 0.00 | 1.68 1.68", "Ga4 | -3.10 3.22 0.34 | 0.09 -0.03 -0.04 | 0.02 0.00 | 1.69 1.69", "Ga5 | -1.48 2.29 -2.40 | 0.00 0.01 0.12 | 0.02 0.00 | 1.70 1.69", "N9 | -4.65 2.27 -0.35 | 0.00 0.01 0.00 | 0.00 0.00 | -1.67 -1.67", "N10 | 0.12 5.00 -0.34 | 0.02 0.02 0.01 | 0.06 0.00 | -1.66 -1.69", "N11 | -3.06 5.02 -0.35 | -0.01 0.01 0.01 | 0.04 0.00 | -1.67 -1.69"]}, "curves_in_HSE06": {"columns": "x | Q in u½Å | the cell's energy in eV above its own minimum, of Be_Ga–Li_Ga(+1) | of Be_Ga–Li_Ga(0). Brackets mark a point that the curve leaves out, as one charge's electrons are changing their state there or before it, and a dash one that wasn't obtained.", "points": ["-2.40 | -4.41 | 2.585 | –", "-1.74 | -3.19 | 1.390 | (3.703)", "-1.13 | -2.07 | 0.596 | 2.401", "-0.55 | -1.01 | 0.143 | 1.325", "0.00 | 0.00 | 0.000 | 0.571", "0.25 | 0.46 | 0.029 | 0.326", "0.50 | 0.92 | 0.114 | 0.147", "0.75 | 1.38 | 0.245 | 0.037", "1.00 | 1.84 | (0.304) | 0.000", "1.49 | 2.73 | (0.480) | 0.147", "2.46 | 4.53 | (1.766) | 1.412", "2.96 | 5.45 | – | 2.614"]}, "host_crystal": {"primitive_cell_Å": ["3.1839 0.0000 0.0000", "-1.5920 2.7574 0.0000", "0.0000 0.0000 5.1846"], "supercell_matrix": [[3, -1, 1], [-2, -3, 2], [1, -2, -2]], "nearest_image_Å": 12.6, "means_over_directions_in_r²SCAN": {"optical_permittivity": 5.43, "static_permittivity": 9.95, "mean_longitudinal_optical_phonon_meV": 91}, "masses_of_one_band_and_valley_in_HSE06": {"electron": {"density_of_states": 0.2, "harmonic_mean": 0.2}, "hole": {"density_of_states": 1.4, "harmonic_mean": 0.51}}}, "notes_on_the_results": {"notes_with_values_in_HSE06_unless_they_name_another_method": ["The search for starts, in HSE06 or r²SCAN, met a state well under its own lowest Be_Ga–Li_Ga(+1), at this charge or another, in which the host had rearranged further or another defect had formed. That state wasn't taken as a start.", "In HSE06 and DD-r²SCAN the carrier changes its orbital on the defect between the minima. The curves keep to one orbital, so barriers beyond that change are less sure."]}, "run_times": ["HSE06 relaxation and search for lower electronic states in our DFT code, 3 runs (156 atoms): 24 to 42 s each on one H100.", "HSE06 in our DFT code: both charges' relaxations, the points of both curves, and the searches for lower electronic states (156 atoms): 234 s on one H100.", "HSE06 relaxation of the perfect supercell, and band edges in the primitive cell, in our DFT code (156 atoms): 19 s on one H200.", "HSE06 electron–phonon couplings with the band edges in our DFT code (156 atoms): 149 s on one H100.", "DD-r²SCAN in our DFT code: both charges' relaxations, the points of both curves, and the searches for lower electronic states (156 atoms): 323 s on one H100.", "DD-r²SCAN relaxation of the perfect supercell, and band edges in the primitive cell, in our DFT code (156 atoms): 17 s on one H200.", "HISS in our DFT code: both charges' relaxations, the points of both curves, and the searches for lower electronic states (156 atoms): 287 s on one H100.", "HISS relaxation of the perfect supercell, and band edges in the primitive cell, in our DFT code (156 atoms): 28 s on one H200.", "r²SCAN in our DFT code: both charges' relaxations, the points of both curves, and the searches for lower electronic states (156 atoms): 1,307 s on 32 vCPUs (Intel Xeon 6975P-C).", "r²SCAN relaxation of the perfect supercell, and band edges in the primitive cell, in our DFT code (156 atoms): 12 s on one H200."]}